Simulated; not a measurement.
{"formula": "Na6MnS4", "space_group": "P6_3mc", "property": "spontaneous polarisation and its reversal", "method": {"name": "r²SCAN, by the Berry phase along a path from a relaxed non-polar structure, at 0 K", "program": "The DFT code, with our own scripts for that structure, the path, the branch and the barrier", "known_error": "In our tests on 22 ferroelectric phases, the polarisation at 0 K was typically 28% from the one measured at finite temperature and usually too high, by half or more in all five with barriers under 5 meV per atom. At worst it was 6.6 times the measured one in SrBi₂Ta₂O₉ and 3.5 times in Sn₂P₂S₆, or 1.9 and 2.3 times other published values, which we took up only after seeing those misses. No measurement tests the barrier or the field."}, "notes": ["The polarisation by this route is the change from the reference, a non-polar structure halfway to the reversed crystal, on the one branch that the Berry phase follows over 7 points of a path from there to the crystal, which are interpolated and not relaxed. It is the charge that this route carries, and one that moves other atoms, or turns whole molecules, can give another size or the opposite sign.", "The reference was relaxed with its symmetry held, and is given with its own axes, origin and order of sites.", "The shifts of the crystal's sites run from the reference to the crystal, and are measured from the mean of the S atoms.", "The reference is the top of the path. Another route could be easier.", "Of six far references that were found, DFT was given only the two that a learned potential, PET-OMat, chose after relaxing each itself. No value here is the potential's.", "References were sought only in the cell of the crystal's magnetic order. An antipolar order that needs a larger cell wasn't tried, and could lie far lower, even below the crystal.", "Beside a near reference, a far one is taken for the top of the polar well only where a firm path with a low barrier leads to it.", "The remaining notes are on the crystal's structure and ground state.", "r²SCAN can choose the wrong magnetic order, or give one to a crystal that really has none."], "caution": "Some of these results are doubtful; see the notes after them.", "structure": {"cell": {"a": 8.956, "c": 6.919}, "sites": [["Na", "6c", 0.1464, 0.8536, 0], ["Na", "6c", 0.4679, 0.5321, 0.3312], ["Mn", "2b", "1/3", "2/3", 0.7137], ["S", "2b", "1/3", "2/3", 0.0617], ["S", "6c", 0.1862, 0.8138, 0.6049]], "relaxed_in": "r²SCAN", "starting_structure": "a measured one from the Crystallography Open Database"}, "values": {"spontaneous_polarisation_μC_per_cm2": null, "switching_barrier_upper_bound_meV_per_atom": 66.7, "polar_well_depth_upper_bound_meV_per_atom": 66.7, "ideal_switching_field_upper_bound_MV_per_cm": null, "polarisation_by_this_route_μC_per_cm2": 3.9, "its_components_along_the_axes_μC_per_cm2": {"c": -3.9}, "quanta_between_branches_μC_per_cm2": {"c": 23.1}, "shifts_along_the_polarisation_Å": {"Na1": 0.65, "Na2": 0.09, "Mn": -0.83, "S1": 0.22, "S2": -0.07}, "reference_band_gap_eV": 2.49, "reference_energy_above_the_crystal_meV_per_atom": 66.7, "reference_structure": {"space_group": "P6_3/mmc", "cell": {"a": 9.205, "c": 6.247}, "sites": [["Na", "6g", 0.5, 0, 0], ["Na", "6h", 0.8485, 0.697, 0.25], ["Mn", "2c", "1/3", "2/3", 0.25], ["S", "2d", "1/3", "2/3", 0.75], ["S", "6h", 0.185, 0.37, 0.25]]}}, "ground_state": {"method": "r²SCAN", "program": "dft", "energy_above_hull_meV_per_atom": 0, "magnetic_order": "antiferromagnetic"}, "notes_on_the_results": {"notes": ["The polarisation is given as this route's and not as the crystal's, since the route carries so little charge for its barrier that a field is unlikely to drive it.", "No switching field is given, since the polarisation, as interpolated over 4 even steps, grows only slowly along part of the path, or falls there.", "The path has a gap at every point that was calculated.", "The search went on to far references, which take a large shear, or a shift of over 1.2 Å for some atom or 0.56 Å as a root mean square. Their paths' values are printed only for comparison, since a real crystal may well not switch by so long a route.", "A far one, in space group P2_1/c, lies 143 meV per atom above the crystal. Its unrelaxed path's barrier is 154 meV per atom, and it carries 38.5 μC/cm².", "A far one, in space group Ccce, lies 47.3 meV per atom above the crystal. Its unrelaxed path's barrier is 254 meV per atom, and it carries 15.5 μC/cm².", "The remaining notes are on the crystal's structure and ground state.", "Learned potentials relaxed some other structures of this formula and put them higher, and DFT didn't calculate them, so one may still be lower.", "Without a U, the gap in r²SCAN of a compound with moments on an open d shell can be several times too narrow."]}, "run_times": {"this_property": ["r²SCAN relaxation, 7 runs (44 atoms, spin-polarised): from 21 s (16 k-points, 2 steps) to 93 s (4×4×4 k-mesh, 2 steps) on 16 vCPUs, summing to 5.3 min.", "r²SCAN single point, 2 runs (44 atoms, 45 k-points, spin-polarised): 37 s each on 16 vCPUs (AMD EPYC).", "r²SCAN single point with band energies, 8 runs (44 atoms, spin-polarised): from 47 s (45 k-points, bands at 15 k-points) to 2.5 min (4×4×4 k-mesh, bands at 36 k-points) on 16 vCPUs (AMD EPYC), summing to 11 min.", "r²SCAN single point with Berry-phase polarisation, 28 runs (44 atoms, 3×3×3 k-mesh, spin-polarised): 4.1 to 12 min each on 16 vCPUs, summing to 3.6 h.", "The learned potential PET-OMat, screening of polarisation-switching paths (44 atoms, 6 paths): 33 s on 4 vCPUs (Intel Xeon).", "Together these used 62 vCPU-hours."]}}